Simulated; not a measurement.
{"formula": "CdSnSbP", "space_group": "Cc", "property": "relaxed structure and formation energy", "method": {"name": "r²SCAN+rVV10", "program": "dft", "known_error": "On compounds with a large volume per atom in our tests, it missed measured formation enthalpies by 0.06 eV per atom and volumes by 1.7% on average."}, "notes": ["A learned potential took the relaxation's first steps, and DFT finished it. No distortion of lower symmetry was looked for, except any that an order of spins or orbitals brings, so the crystal may be unstable against one.", "The values with spin–orbit coupling rest on a further run, with no atom moved. All the others leave it out.", "The hull is built from a list of measured and predicted phases of these elements, in the same method. Most of those were relaxed by a learned potential and then loosely by DFT, which in a few left the potential's cell as it was.", "Our list of phases has no other structure of this formula, so none was compared.", "Its two gaps alone don't show whether spin–orbit coupling has inverted the bands."], "caution": "Some of these results are doubtful; see the notes after them.", "structure": {"cell": {"a": 8.802, "b": 8.812, "c": 7.43, "beta": 125.24}, "sites": [["Cd", "4a", 0, 0.1485, 0], ["Sn", "4a", 0.0354, 0.3878, 0.5012], ["Sb", "4a", 0.1457, 0.121, 0.7503], ["P", "4a", 0.1446, 0.3805, 0.251]], "relaxed_in": "r²SCAN+rVV10", "before_relaxation": {"source": "a calculated one from the Open Quantum Materials Database", "space_group": "Cc", "cell": {"a": 8.904, "b": 8.906, "c": 7.518, "beta": 125.35}, "sites": [["Cd", "4a", 0, 0.1442, 0], ["Sn", "4a", 0.0356, 0.3909, 0.4993], ["Sb", "4a", 0.145, 0.1237, 0.75], ["P", "4a", 0.1442, 0.3775, 0.2492]]}}, "values": {"formation_energy_eV_per_atom": -0.088, "energy_above_hull_meV_per_atom": 20, "cohesive_energy_eV_per_atom": 2.87, "band_gap_eV": 0.29, "gap_is_direct": true, "least_direct_gap_eV": 0.29, "density_g_per_cm3": 5.42, "volume_Å3_per_atom": 29.42, "magnetic_order": "none", "formation_energy_with_spin_orbit_eV_per_atom": -0.087, "band_gap_with_spin_orbit_eV": 0.22, "least_direct_gap_with_spin_orbit_eV": 0.22, "dimensions_of_bonding": 3, "is_polar": true, "nearest_neighbours_Å": {"Sn–P": 2.54, "Cd–P": 2.56, "Sn–Sb": 2.8}, "neighbours": {"Cd": "2 P at 2.56 and 2.57 Å and 2 Sb at 2.81 and 2.83 Å", "Sn": "2 P at 2.54 and 2.55 Å and 2 Sb at 2.80 and 2.81 Å", "Sb": "2 Sn at 2.80 and 2.81 Å and 2 Cd at 2.81 and 2.83 Å", "P": "2 Sn at 2.54 and 2.55 Å and 2 Cd at 2.56 and 2.57 Å [PSn₂Cd₂ tetrahedron, angles 107 to 113°]"}, "lowest_mixture_of_other_formulas": [{"formula": "CdSnP2", "space_group": "I-42d", "share_of_atoms": 0.5, "formation_energy_eV_per_atom": -0.164, "structure_is_from": "the Materials Project"}, {"formula": "CdSnSb2", "space_group": "I-42d", "share_of_atoms": 0.5, "formation_energy_eV_per_atom": -0.053, "structure_is_from": "the Materials Project"}], "energy_above_that_mixture_meV_per_atom": 20}, "notes_on_the_results": {"notes": ["With a gap as narrow as this crystal's, r²SCAN+rVV10 can put the wrong valley lowest, as it does in Ge.", "The formation energy is relative to hcp Cd, grey Sn, rhombohedral Sb and black P (measured enthalpies start from red P or else from white P, which lies higher).", "No moments survive from a start with parallel spins.", "The band gap is direct, at Γ.", "In r²SCAN+rVV10, a gap as narrow as this crystal's is often half the real one, or less."]}, "run_times": {"relaxation_and_ground_state": ["The learned potential PET-MAD, first guess at the structure, which DFT may not use (8 atoms): 20 s on 4 vCPUs (AMD EPYC).", "r²SCAN+rVV10 single point, 5 runs (8 atoms): from 6 s (60 k-points, light settings) to 37 s (36 k-points, spin-polarised) on 4 vCPUs (AMD EPYC), summing to 87 s.", "r²SCAN+rVV10 single point (8 atoms, 6×6×6 k-mesh): 8 s on 16 vCPUs (AMD EPYC).", "r²SCAN+rVV10 relaxation (8 atoms, 75 k-points, 5 steps): 27 s on 16 vCPUs (AMD EPYC).", "r²SCAN+rVV10 single point with band energies (8 atoms, 100 k-points, bands at 177 k-points): 26 s on 16 vCPUs (AMD EPYC).", "r²SCAN+rVV10 single point with band energies, 3 runs (8 atoms, 100 k-points): from 15 s (bands at 1 k-point) to 18 s (bands at 20 k-points) on 4 vCPUs (AMD EPYC), summing to 49 s.", "r²SCAN+rVV10+SOC single point with band energies, 2 runs (8 atoms, 60 k-points): 24 s (bands at 10 k-points) and 5.0 min (with a search for the band edges) on 16 vCPUs (AMD EPYC).", "Together these used 1.9 vCPU-hours."]}}